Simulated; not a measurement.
{"formula": "RbCaBiBr6", "space_group": "P312", "property": "relaxed structure and formation energy", "method": {"name": "r²SCAN+rVV10", "program": "dft"}, "notes": ["A learned potential took the relaxation's first steps, and DFT finished it. No distortion of lower symmetry was looked for, except any that an order of spins or orbitals brings, so the crystal may be unstable against one.", "The values with spin–orbit coupling rest on a further run, with no atom moved. All the others leave it out. In our tests on four compounds of Pb, formation energies lay 0.12 eV per atom below measured enthalpies on average without the coupling, and 0.03 below with it.", "The hull is built from a list of measured and predicted phases of these elements, in the same method. Most of those were relaxed by a learned potential and then loosely by DFT, which in a few left the potential's cell as it was.", "Without spin–orbit coupling, which lowers free atoms of Tl, Pb, Bi and Po, the cohesive energy is too high.", "The formation energy is relative to bcc Rb, fcc Ca, rhombohedral Bi and solid Br₂.", "Our list of phases has no other structure of this formula, so none was compared.", "Without spin–orbit coupling, the gap in r²SCAN+rVV10 of a compound of Pb, Bi or Po can be far wider than the real one, as it is in PbTe and Bi₂Te₃.", "With spin–orbit coupling a gap in r²SCAN+rVV10 is usually too narrow, so it needn't be nearer the real one than the gap without."], "structure": {"cell": {"a": 7.457, "c": 7.11}, "sites": [["Rb", "1a", 0, 0, 0], ["Ca", "1d", "1/3", "2/3", 0.5], ["Bi", "1f", "2/3", "1/3", 0.5], ["Br", "6l", 0.3758, 0.0017, 0.7344]], "relaxed_in": "r²SCAN+rVV10", "before_relaxation": {"source": "a calculated one from the Alexandria database", "space_group": "P312", "cell": {"a": 7.55, "c": 7.622}, "sites": [["Rb", "1a", 0, 0, 0], ["Ca", "1d", "1/3", "2/3", 0.5], ["Bi", "1f", "2/3", "1/3", 0.5], ["Br", "6l", 0.3739, 0.0026, 0.7192]]}}, "values": {"formation_energy_eV_per_atom": -1.581, "energy_above_hull_meV_per_atom": 17, "cohesive_energy_eV_per_atom": 3.19, "band_gap_eV": 3.86, "gap_is_direct": true, "least_direct_gap_eV": 3.86, "density_g_per_cm3": 3.95, "volume_Å3_per_atom": 38.04, "magnetic_order": "none", "formation_energy_with_spin_orbit_eV_per_atom": -1.536, "band_gap_with_spin_orbit_eV": 2.75, "least_direct_gap_with_spin_orbit_eV": 2.75, "dimensions_of_bonding": 3, "is_polar": false, "nearest_neighbours_Å": {"Bi–Br": 2.87, "Ca–Br": 2.89, "Rb–Br": 3.37}, "neighbours": {"Rb": "6 Br at 3.37 Å [RbBr₆ octahedron]", "Ca": "6 Br at 2.89 Å [CaBr₆ octahedron, angles 83 to 98°]", "Bi": "6 Br at 2.87 Å [BiBr₆ octahedron, angles 83 to 98°]", "Br": "1 Bi at 2.87 Å, 1 Ca at 2.89 Å and 1 Rb at 3.37 Å"}, "lowest_mixture_of_other_formulas": [{"formula": "Rb3Bi2Br9", "space_group": "P2_1/c", "share_of_atoms": 0.518, "formation_energy_eV_per_atom": -1.372, "structure_is_from": "the Materials Project"}, {"formula": "CaBr2", "space_group": "R-3m", "share_of_atoms": 0.333, "formation_energy_eV_per_atom": -2.298, "structure_is_from": "Alexandria"}, {"formula": "BiBr3", "space_group": "C2/m", "share_of_atoms": 0.148, "formation_energy_eV_per_atom": -0.814, "structure_is_from": "the Materials Project"}], "energy_above_that_mixture_meV_per_atom": 17}, "notes_on_the_results": {"notes": ["Through its 6 Br, Ca shares edges with 3 Bi. Through its 6 Br, Bi shares edges with 3 Ca. That count leaves out Rb.", "The CaBr₂ in the mixture lies 7 meV per atom below a measured form, which is in space group Pnnm (COD 4031227).", "No moments survive from a start with parallel spins.", "The band gap is direct, at a point near k = (0.33, 0.33, 0.25). Here k is in the reciprocal axes of the conventional cell."], "on_the_method": {"known_error": "On compounds with a large volume per atom in our tests, it missed measured formation enthalpies by 0.06 eV per atom and volumes by 1.7% on average. Its competing phases and elements may have used any of our builds. Put on one zero, their energies agreed within 0.13 meV per atom in nine of ten, but about one magnetic run in fifty ended in another state."}}, "run_times": {"relaxation_and_ground_state": ["The learned potential PET-MAD, first guess at the structure, which DFT may not use (9 atoms): 10 s on 4 vCPUs (Intel Xeon).", "r²SCAN+rVV10 single point, 2 runs (9 atoms, 3×3×3 k-mesh): 6 s and 12 s (spin-polarised) on 4 vCPUs (AMD EPYC).", "r²SCAN+rVV10 relaxation (9 atoms, 3×3×3 k-mesh, 7 steps): 18 s on 4 vCPUs (AMD EPYC).", "r²SCAN+rVV10 relaxation (9 atoms, 150 k-points, 2 steps): 6 s on 16 vCPUs (AMD EPYC).", "r²SCAN+rVV10 single point with band energies, 3 runs (9 atoms, 36 k-points): from 15 s (bands at 19 k-points) to 23 s (bands at 35 k-points) on 4 vCPUs, summing to 54 s.", "r²SCAN+rVV10+SOC single point with band energies, 2 runs (9 atoms, 3×3×3 k-mesh): 8 s (bands at 12 k-points) and 10 s (with a search for the band edges over many further k-points) on 16 vCPUs (AMD EPYC).", "Together these used 13 vCPU-minutes."]}}